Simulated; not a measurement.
{"formula": "AgPtO2", "space_group": "P2/m", "property": "point defect", "of": {"defect": "O vacancy", "site": ["O", "2m", 0.2666, 0, 0.3667]}, "method": {"name": "DD-RSH-CAM supercell at one k-point, with the atoms held where r²SCAN left them after a search in PBEsol, and corrected for its size", "program": "VASP 6.6.1, with our DFT code for the band gap and the permittivities, and pydefect 0.10.1 for the correction", "known_error": "Seven anion vacancies' levels were 0.2 eV from measured ones on average."}, "notes": ["Charges from +2 to −2 were calculated, in a supercell of 72 atoms whose images lie 10.8 Å apart. There, at one mean-value k-point, away from Γ, VASP relaxed twelve defect structures with PBEsol, and then, with r²SCAN, the best at each charge that the defect held. A relaxation stops, often at its first step in the second functional, once it is predicted to gain under 4 meV more in the first or 8 meV in the second, and that gain is counted. One that runs out of steps may have up to 50 meV left. The size correction (after Kumagai and Oba) uses a static permittivity of 12.5 to 16.0 by axis. Of two sites it is on the one that is lowest at a charge of 0, by 0.66 eV in PBEsol. Its other charges were started only there, and on another site its levels may differ.", "VASP then ran DD-RSH-CAM on three of the defect's structures and on the perfect cell, with the atoms held. Those are the states that were stable in r²SCAN or might become so, and the hybrid hasn't tested any other charge. The valence-band top is the perfect cell's highest level, moved by r²SCAN's step from its k-point to the true top, and the gap of 2.0 eV is DD-RSH-CAM's by our DFT code. These values leave out spin–orbit coupling, which hardly changes the ground state's gap. DD-RSH-CAM's share of exact exchange falls from 100% at short range to 11% at long range, which is the inverse of the crystal's electronic permittivity, and is half way between at 0.3 Å. Where a band edge is made of d levels whose shell isn't full, DD-RSH-CAM's gap can be far too wide: by 1 to 3 eV in the monoxides from MnO to NiO (Liu et al., 2020, J. Phys.: Condens. Matter 32, 015502). In our tests it is 0.7 eV too wide in TiO₂, whose shell is empty, and in LiCoO₂, whose cobalt has no moment, it is 6.5 eV where HSE06 gives 4.2.", "The remaining notes are on the crystal's structure and ground state.", "r²SCAN puts Cu's and Ag's filled d levels too high, so such a compound's gap is typically 0.8 to 1.5 eV too narrow, and can close."], "caution": "Some of these results are doubtful; see the notes after them.", "values": {"host_band_gap_eV": 1.98, "stable_charges": [0, -1, -2], "transition_levels": [{"charges": "0/-1", "above_valence_band_eV": 0.99, "below_conduction_band_eV": 0.99}, {"charges": "-1/-2", "above_valence_band_eV": 1.82, "below_conduction_band_eV": 0.17}]}, "structure": {"cell": {"a": 6.244, "b": 3.091, "c": 6.358, "beta": 117.71}, "sites": [["Ag", "1a", 0, 0, 0], ["Ag", "1c", 0, 0, 0.5], ["Pt", "1d", 0.5, 0, 0], ["Pt", "1h", 0.5, 0.5, 0.5], ["O", "2m", 0.2666, 0, 0.3667], ["O", "2n", 0.4119, 0.5, 0.769]], "relaxed_in": "r²SCAN", "starting_structure": "a calculated one from the Materials Project"}, "ground_state": {"method": "r²SCAN", "program": "our DFT code", "energy_above_hull_meV_per_atom": 23, "magnetic_order": "none"}, "notes_on_the_results": {"notes": ["As the Fermi level rises through the gap, the defect's charge goes from 0 to −1, then −2. (0/−1) lies 0.99 eV above the valence-band top and 0.99 eV below the conduction-band bottom. (−1/−2) lies 1.82 eV above the valence-band top and 0.17 eV below the conduction-band bottom. No positive state was found to be stable in the gap.", "Counting from the valence-band top, the study from r²SCAN's energies, in HSE06's gap of 1.7 eV, has (0/−1) at 1.02 eV; (−1/−2) at 1.56 eV. That puts (0/−1) 0.64 eV and (−1/−2) 0.10 eV below HSE06's conduction-band bottom.", "At a charge of 0, its 2 nearest Pt (at first 2.02 Å away) move about 0.15 Å inwards, and its 2 nearest Ag (at first 2.14 to 2.19 Å away) move about 0.35 Å inwards. At a charge of −1, with one unpaired electron and 62% of the atoms' spin on two Pt, its 2 nearest Pt (at first 2.02 Å away) move about 0.15 Å inwards, and its 2 nearest Ag (at first 2.14 to 2.19 Å away) move about 0.35 Å inwards. At a charge of −2, its 2 nearest Pt (at first 2.02 Å away) move about 0.2 Å inwards, and its 2 nearest Ag (at first 2.14 to 2.19 Å away) move about 0.35 Å inwards.", "At a charge of 0, DD-RSH-CAM leaves a force of 1.0 eV/Å, net of any in the perfect cell, on an atom, so that state might gain up to some tenths of an eV by relaxing.", "That near the conduction-band bottom, and at so high a charge, (−1/−2) may not lie in the gap at all, given the error of the correction for the cell's size.", "The remaining notes are on the crystal's structure and ground state.", "Learned potentials relaxed some other structures of this formula and put them higher, and DFT didn't calculate them, so one may still be lower."]}, "run_times": {"this_property": ["Our DFT code, r²SCAN DFPT permittivity and Born charges with their ground state (8 atoms, 200 k-points, further k-points of its own for the field's response): 45 s on 4 vCPUs (AMD EPYC 9R45).", "Our DFT code, RPA@r²SCAN dielectric matrix at one q-point with its ground state (8 atoms, 9 k-points, 975 empty bands, 150 eV screening cutoff): 12 s on 16 vCPUs (Intel Xeon).", "Our DFT code, DD-RSH-CAM single point (8 atoms, 150 k-points): 3.2 min on 16 vCPUs (Intel Xeon).", "Our DFT code, DD-RSH-CAM's screened stand-in single point with band energies (8 atoms, 150 k-points, bands at 5 k-points): 86 s on 16 vCPUs (Intel Xeon).", "Our DFT code, r²SCAN single point (8 atoms, 96 k-points): 9 s on 4 vCPUs (Intel Xeon Platinum 8488C).", "Our DFT code, HSE06 single point with band energies (8 atoms, 150 k-points, bands at 5 k-points): 88 s on 16 vCPUs (AMD EPYC).", "Our DFT code, r²SCAN single point with band energies (8 atoms, 192 k-points, bands at 4 k-points): 9 s on 4 vCPUs (Intel Xeon).", "Our DFT code, r²SCAN DFPT Γ-point phonons, permittivity and Born charges with their ground state (8 atoms, 200 k-points, further k-points of its own for the field's response): 5 s on one H100 GPU.", "pydefect, finite-size charge corrections, 13 runs: 2 s each on 4 vCPUs (AMD EPYC), summing to 26 s.", "Its runs, timed or not, include those on the perfect crystal, and the semilocal search for the defect's structures."]}}